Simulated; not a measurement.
{"formula": "Ba8NiAu2Zn", "space_group": "P2/m", "property": "plasma frequency and Fermi velocity", "method": {"name": "r²SCAN", "program": "The DFT code and BoltzTraP2 26.3.1", "known_error": "In our tests on 28 metals, its plasma frequencies missed the measured ones by 13% in the median and were mostly too high, most of all in the magnets Fe and FeSn, at 1.7 and 2.6 times the measured."}, "notes": ["BoltzTraP2 interpolated the bands from 770 irreducible k-points. The sums over the Fermi surface are at 300 K, without spin–orbit coupling. The plasma frequency is Drude's, unscreened. All electrons are taken to have one mean free path λ, which isn't calculated. Correlations that make electrons heavier are left out.", "These are the figures of the magnetic order that is given, and can change much with that order."], "caution": "The crystal's structure or ground state is in some doubt; see the notes after the results.", "values": {"plasma_frequency_eV": 1.89, "rms_fermi_velocity_1e5_m_per_s": 2.84, "resistivity_times_mean_free_path_1e-16_ohm_m2": 41.9, "lowest_plasma_frequency_eV": 1.78, "highest_plasma_frequency_eV": 2.02, "resistivity_times_mean_free_path_along_best_axis_1e-16_ohm_m2": 36.6, "resistivity_times_mean_free_path_along_worst_axis_1e-16_ohm_m2": 46.4, "spin_polarisation_of_current_percent": -3}, "structure": {"cell": {"a": 7.67, "b": 9.694, "c": 7.806, "beta": 91.12}, "sites": [["Ba", "2m", 0.277, 0, 0.6958], ["Ba", "2n", 0.2896, 0.5, 0.6822], ["Ba", "4o", 0.2085, 0.2303, 0.184], ["Ni", "1a", 0, 0, 0], ["Au", "2l", 0.5, 0.246, 0.5], ["Zn", "1b", 0, 0.5, 0]], "relaxed_in": "r²SCAN", "starting_structure": "a calculated one from the Alexandria database"}, "ground_state": {"method": "r²SCAN", "program": "dft", "energy_above_hull_meV_per_atom": 65, "magnetic_order": "ferromagnetic", "kind_of_order_is_decided_in_this_method": false}, "notes_on_the_results": {"notes": ["The plasma frequency is 2.02 eV at 3° from [10−1], 1.87 at 2° from [101] and 1.78 along b, with a root mean square of 1.89.", "The resistivity times λ is 36.6 × 10⁻¹⁶ Ω m² at 2° from [10−1], 44.1 along [101] and 46.4 along b, with a harmonic mean of 41.9.", "The mean plasma frequency is 1.32 eV for the majority spin and 1.36 eV for the minority spin, which add in squares. In these sums the two spins have 0.43 and 0.40 states per eV and atom, with root-mean-square velocities of 2.75 and 2.93 × 10⁵ m/s. With one relaxation time, the current's spin polarisation is 3%, in favour of the minority spin.", "The remaining notes are on the crystal's structure and ground state.", "The magnetic order is undecided, since no order with opposed spins was tried. DFT often gives a metal weak moments that the real one lacks, so this one's may not be real."]}, "run_times": {"this_property": ["r²SCAN single point with band energies, 8 runs (12 atoms, 150 k-points, spin-polarised): from 1.8 min (bands at 320 k-points) to 7.9 min (bands at 287 k-points) on 16 vCPUs, summing to 38 min.", "BoltzTraP2, band interpolation and Boltzmann transport, 4 runs (12 atoms): from 2 s (15 bands, 48 irreducible k-points) to 4 s (16 bands, 770 irreducible k-points) on 4 vCPUs (AMD EPYC), summing to 13 s.", "Together these used 10 vCPU-hours."]}}